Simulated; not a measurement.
{"material": "amorphous In₁₄Te₈₆", "nominal_atomic_percent": {"In": 14.0, "Te": 86.0}, "how_its_cells_were_made": "A learned potential (a NEP) cooled 6 melts of about 100 atoms (starting temperature 1200 K) at 0.7 K/ps, under 0.3 GPa, and another, PET-MAD, annealed them. VASP, in r²SCAN+rVV10 without spin, then relaxed each glass's atoms and volume at 0 K. The melts were cooled under a load, which was chosen to bring six trial glasses near their measured densities. So fast a quench leaves more disorder than a real glass has, and the composition may really crystallise or unmix.", "cell": "Number 2 of 6. One cell's values scatter about the glass's.", "atoms_in_the_cell": {"In": 14, "Te": 86}, "structure": {"method": "A learned potential's quench, last relaxed in r²SCAN+rVV10 by our DFT code.", "cubic_cell_side_angstrom": 15.311, "positions_angstrom": {"In": [[13.18, 12.7, 14.23], [1.24, 10.83, 9.05], [0.68, 0.13, 14.43], [7.25, 8.97, 11.77], [10.3, 13.21, 8.66], [7.74, 12.23, 5.99], [4.57, 6.09, 11.82], [9.39, 1.82, 6.95], [12.0, 5.74, 1.08], [12.71, 6.52, 12.31], [8.73, 5.26, 10.77], [12.72, 1.69, 1.47], [13.24, 14.38, 11.04], [10.04, 9.56, 14.91]], "Te": [[7.94, 12.01, 2.67], [11.65, 5.81, 8.34], [1.63, 10.65, 2.95], [7.02, 7.67, 2.13], [5.46, 9.15, 0.14], [14.81, 12.81, 7.71], [0.12, 13.31, 12.57], [0.84, 6.54, 2.31], [0.37, 2.3, 10.97], [3.32, 13.74, 0.11], [2.19, 2.12, 13.08], [11.44, 14.82, 13.23], [10.21, 6.37, 3.47], [13.42, 1.63, 13.96], [0.31, 9.41, 11.28], [0.58, 5.73, 5.15], [4.12, 4.09, 9.93], [8.27, 4.25, 0.86], [1.98, 9.11, 6.92], [6.52, 2.61, 14.63], [2.97, 8.25, 2.6], [5.99, 8.35, 4.75], [4.64, 0.58, 12.35], [7.17, 3.12, 9.83], [1.08, 7.09, 14.43], [1.87, 14.75, 9.74], [14.84, 7.29, 7.41], [5.18, 5.36, 1.88], [11.19, 0.31, 3.42], [4.33, 0.78, 3.14], [9.65, 12.54, 12.24], [7.08, 0.95, 2.91], [6.25, 4.31, 4.3], [12.89, 1.03, 9.08], [11.71, 10.66, 12.93], [13.37, 8.19, 10.06], [5.74, 7.19, 7.86], [0.21, 0.36, 1.9], [9.29, 9.33, 9.9], [0.83, 2.35, 7.0], [1.24, 13.65, 5.43], [1.31, 4.61, 9.77], [1.43, 11.56, 0.32], [10.68, 3.3, 15.21], [11.78, 2.56, 5.7], [4.9, 12.48, 5.48], [12.43, 7.21, 5.78], [3.82, 2.59, 1.11], [10.74, 13.57, 1.53], [7.34, 14.69, 12.56], [14.82, 0.43, 5.26], [11.36, 4.34, 11.0], [7.16, 0.17, 6.25], [7.44, 14.25, 1.05], [5.17, 11.31, 3.0], [13.98, 11.32, 5.43], [7.63, 12.2, 9.0], [4.0, 13.1, 12.78], [10.53, 6.94, 14.12], [7.23, 6.33, 12.86], [3.06, 1.03, 7.74], [9.97, 3.6, 3.8], [3.26, 10.03, 13.37], [4.44, 8.92, 11.04], [8.88, 6.89, 8.35], [10.77, 9.7, 2.26], [8.43, 1.9, 12.66], [10.5, 12.98, 5.86], [3.51, 12.48, 9.37], [6.77, 14.89, 8.95], [13.64, 4.04, 2.83], [7.72, 4.12, 7.19], [8.43, 9.48, 5.33], [0.99, 3.1, 1.91], [13.25, 8.44, 1.91], [3.42, 5.53, 14.32], [3.8, 3.51, 5.29], [11.57, 10.16, 6.15], [7.49, 10.72, 14.06], [13.42, 12.78, 1.67], [14.27, 9.36, 14.81], [10.13, 0.63, 9.51], [4.84, 9.8, 7.34], [12.6, 11.96, 9.67], [14.43, 5.12, 14.05], [3.09, 6.01, 6.37]]}}, "density": {"method": "The volume that VASP's r²SCAN+rVV10 gave after the learned potential's quench.", "known_error": "It was about 4% under the measured density in 32 chalcogenide glasses and films.", "g_per_cm3": 5.82}, "thermal_conductivity": {"method": "Calculated by the harmonic theory of Allen and Feldman, in r²SCAN+rVV10 without spin, by our plane-wave PAW DFT code. That relaxed the cell's atoms again at its volume, to 0.003 eV/Å, and found its force constants by perturbation theory, at 300 eV and Γ. They were interpolated to 4×4×4 wavevectors. The long-ranged forces of the Born charges are left out in this cell, where the filled and empty levels at that k-point, which may be a defect's, lie within 0.5 eV, and the levels there are smeared by 0.05 eV. A mode's diffusivity sums its couplings to the others by the heat flux, and we gave that sum's delta function a Gaussian's standard deviation of 0.26 meV, which is four spacings of the lower half of the modes. The modes have Bose–Einstein statistics, and the structure is frozen at every temperature. Anharmonicity, the long free paths of sound waves, any electrons' heat and a film's interfaces are left out.", "known_error": "It usually reads low, and it failed its check on changes. For about 35 chalcogenide glasses and films at room temperature, it gave a median of about 0.75 of the measured value, and 0.6 to 1.15 for eight in ten. Most bulk selenides read about 0.7, as did Ge₂Sb₂Te₅, the best-measured film, while one laboratory's films and two Te-rich glasses mostly read high. It followed the changes among bulk Ge–Ga–Se glasses, but among like tellurides it did worse than assuming none. Other temperatures are unchecked, and many such glasses soften or crystallise below 600 K.", "at_300_k_w_per_m_k": 0.139, "along_x_y_and_z_at_300_k_w_per_m_k": [0.153, 0.133, 0.131], "by_temperature_w_per_m_k": {"100 K": 0.131, "150 K": 0.136, "200 K": 0.138, "250 K": 0.139, "300 K": 0.139, "400 K": 0.14, "500 K": 0.14, "600 K": 0.14}}, "run_times": ["r²SCAN+rVV10 relaxation, perturbation theory and Allen–Feldman sums in our DFT code (100 atoms): 3,245 s on 16 vCPUs (AMD EPYC)."]}